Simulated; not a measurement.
{"formula": "Zr4C2AsS", "space_group": "P-6m2", "property": "plasma frequency and Fermi velocity", "method": {"name": "r²SCAN", "program": "The DFT code and BoltzTraP2 26.3.1", "known_error": "In our tests on 28 metals, its plasma frequencies missed the measured ones by 13% in the median and were mostly too high, most of all in the magnets Fe and FeSn, at 1.7 and 2.6 times the measured."}, "notes": ["BoltzTraP2 interpolated the bands from 160 irreducible k-points. The sums over the Fermi surface are at 300 K, without spin–orbit coupling. The plasma frequency is Drude's, unscreened. All electrons are taken to have one mean free path λ, which isn't calculated. Correlations that make electrons heavier are left out."], "values": {"plasma_frequency_eV": 3.72, "rms_fermi_velocity_1e5_m_per_s": 4.81, "resistivity_times_mean_free_path_1e-16_ohm_m2": 17.9, "lowest_plasma_frequency_eV": 2.09, "highest_plasma_frequency_eV": 4.31, "resistivity_times_mean_free_path_along_best_axis_1e-16_ohm_m2": 13.6, "resistivity_times_mean_free_path_along_worst_axis_1e-16_ohm_m2": 49.3}, "structure": {"cell": {"a": 3.455, "c": 12.382}, "sites": [["Zr", "2g", 0, 0, 0.3533], ["Zr", "2h", "1/3", "2/3", 0.1531], ["C", "2i", "2/3", "1/3", 0.2549], ["As", "1a", 0, 0, 0], ["S", "1d", "1/3", "2/3", 0.5]], "relaxed_in": "r²SCAN", "starting_structure": "a calculated one from the Open Quantum Materials Database"}, "ground_state": {"method": "r²SCAN", "program": "dft", "energy_above_hull_meV_per_atom": 24, "magnetic_order": "none"}, "notes_on_the_results": {"notes": ["The plasma frequency is 4.31 eV in the ab plane and 2.09 along c, with a root mean square of 3.72. On their own k-mesh, these sums have 0.37 states per eV and atom at the Fermi level.", "The resistivity times λ is 13.6 × 10⁻¹⁶ Ω m² in the ab plane and 49.3 along c, with a harmonic mean of 17.9."]}, "run_times": {"this_property": ["r²SCAN single point with band energies, 2 runs (8 atoms, 576 k-points): 21 s (bands at 72 k-points) and 29 s (bands at 160 k-points) on 4 vCPUs (AMD EPYC).", "r²SCAN single point with band energies (8 atoms, 576 k-points, bands at 320 k-points): 11 s on 16 vCPUs (AMD EPYC).", "BoltzTraP2, band interpolation and Boltzmann transport, 2 runs (8 atoms, 5 bands): 4 s (72 irreducible k-points) and 4 s (160 irreducible k-points) on 4 vCPUs (AMD EPYC).", "Together these used 6.8 vCPU-minutes."]}}